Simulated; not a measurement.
{"formula": "Li3TlTiS4", "space_group": "P-43m", "property": "point defect", "of": {"defect": "S vacancy"}, "method": {"name": "r²SCAN+rVV10 supercell at one k-point, searched from several starting structures in PBEsol, corrected for its size, and set against HSE06's band edges", "program": "VASP 6.6.1, with our DFT code for the band edges and the permittivity, and pydefect 0.10.1 for the correction", "known_error": "Seven anion vacancies' levels were 0.6 eV from measured ones on average; formation energies were 0.5 eV off for Schottky and Frenkel pairs, nearly all in halides, and a like calculation of neutral oxygen vacancies was 0.8 eV off."}, "notes": ["Charges from +2 to 0 were calculated, in a supercell of 54 atoms whose images lie 10.5 Å apart. There, at one mean-value k-point, away from Γ, VASP relaxed six defect structures with PBEsol, and then, with r²SCAN+rVV10, the best at each charge that the defect held. A relaxation stops, often at its first step in the second functional, once it is predicted to gain under 4 meV more in the first or 8 meV in the second, and that gain is counted. One that runs out of steps may have up to 50 meV left. The size correction (after Kumagai and Oba) uses a static permittivity of 7.6.", "The remaining notes are on the crystal's structure and ground state.", "The gap in r²SCAN+rVV10 is typically 20 to 30% too narrow, by our tests."], "caution": "Some of these results are doubtful; see the notes after them.", "structure": {"cell": {"a": 6.075}, "sites": [["Li", "3c", 0, 0.5, 0.5], ["Tl", "1a", 0, 0, 0], ["Ti", "1b", 0.5, 0.5, 0.5], ["S", "4e", 0.2869, 0.2869, 0.2869]], "relaxed_in": "r²SCAN+rVV10", "starting_structure": "a calculated one, made by putting other elements into a structure from the Materials Project or the Crystallography Open Database and relaxing it with the learned potential PET-OMat"}, "values": {"host_band_gap_eV": 3.6, "stable_charges": [2, 1, 0], "further_charges_may_be_stable": true, "transition_levels": [{"charges": "+2/+1", "above_valence_band_eV": 0.68, "below_conduction_band_eV": 2.93}, {"charges": "+1/0", "above_valence_band_eV": 2.61, "below_conduction_band_eV": 0.99}], "formation_energy_with_fermi_level_at_valence_band_top_eV": {"+2": -0.18, "+1": 0.49, "0": 3.1}, "formation_energy_with_fermi_level_in_mid_gap_eV": 2.29, "growth_for_these_energies": {"favours_the_defect": "most", "chemical_potentials_from_elements_at_0_K_eV": {"S": -1.05}, "in_equilibrium_with": ["the phases into which the crystal would decompose, in its place", "solid Li₂S from the Materials Project", "solid Li₂TiS₃ from Alexandria", "solid LiTiS₂ from the Materials Project"]}, "opposite_growth": {"chemical_potentials_from_elements_at_0_K_eV": {"S": -0.08}, "in_equilibrium_with": ["the phases into which the crystal would decompose, in its place", "solid Li₂S from the Materials Project", "solid Li₂TiS₃ from Alexandria", "solid Tl₄TiS₄ from the Materials Project", "solid LiTlS₂ (structure by analogy)"], "adds_to_formation_energy_eV": 0.97}, "unpaired_electrons": {"+2": 0, "+1": 1, "0": 0}, "capture_of_a_carrier": {"charge_before": 0, "captures": "hole", "zero_phonon_line_eV": 2.61, "relaxation_energy_eV": 0.39, "mean_phonon_energy_meV": 31, "huang_rhys_factor": 12.3, "classical_barrier_to_nonradiative_capture_eV": 3.21, "emission_peak_if_radiative_eV": 2.22, "emission_width_at_300_K_eV": 0.35}}, "ground_state": {"method": "r²SCAN+rVV10", "program": "our DFT code", "energy_above_hull_meV_per_atom": 75, "magnetic_order": "none"}, "notes_on_the_results": {"notes": ["Aligned by the mean electrostatic potential, HSE06's valence-band top lies 0.31 eV below r²SCAN+rVV10's, and its conduction-band bottom 0.39 eV above r²SCAN+rVV10's, whose gap is 2.91 eV with the supercell's settings. These values leave out spin–orbit coupling, which narrows the ground state's gap by 0.07 eV. Unless it is said below, a deep level stays put while those edges move, so its depth changes by that edge's shift.", "At a charge of +2, its nearest Ti (at first 2.24 Å away) moves about 0.1 Å inwards, and its 3 nearest Li (at first 2.53 Å away) move about 0.85 Å outwards. At a charge of +1, with one unpaired electron and 84% of the atoms' spin on one Ti, its nearest Ti (at first 2.24 Å away) moves about 0.1 Å outwards, and its 3 nearest Li (at first 2.53 Å away) move about 0.5 Å outwards. At a charge of 0, its nearest Ti (at first 2.24 Å away) moves about 0.1 Å outwards, and its 3 nearest Li (at first 2.53 Å away) move about 0.2 Å outwards.", "These energies put the crystal 75 meV per atom above its competing phases of other formulas, so it is taken as level with them, which narrows the chemical potentials' range or fixes them.", "At a charge of 0 the defect can capture a hole from the valence-band top, which frees 2.61 eV. The atoms then move, by 3.2 amu^½ Å in mass-weighted distance, and give 0.39 eV to phonons, so the emission peaks at 2.22 eV. Of that relaxation, 0.16 eV is the correction for the cell's size, mostly for the ions' polarisation beyond it. The motion and its forces are only those within the cell. By the forces that set off that motion, the phonons' mean energy is 31 meV, and so the Huang–Rhys factor is 12. That makes the band 0.26 eV wide at half its height in the cold, and 0.35 eV at 300 K. The two states' parabolas cross 3.2 eV up, which is the classical barrier to capture without light. Any error in HSE06's gap passes into these energies. Stiff modes rule the phonons' mean energy, so the Huang–Rhys factor is a lower bound. The hole is taken from its band's edge, though by this method it first traps itself in this crystal, by 0.55 eV, which would lower the zero-phonon line by as much. In our tests in GaN, this method's emission peaks were 0.15 to 0.9 eV too low.", "No run was made at a negative charge, since the search stops where PBEsol shows no level of the defect's own for more electrons, so such a state isn't ruled out.", "With the Fermi level less than 0.09 eV above the valence-band top its energy is below zero, so it would form until it had pushed the Fermi level back. No growth is in equilibrium with so unstable a crystal. Its own atoms' chemical potentials are on average 0.08 eV higher than those that are used, and one element's may be many times that, which would shift the formation energies, but not the levels.", "By this method, the last hole at a charge of +2 is bound hardly more deeply, if at all, than one that traps itself in the perfect crystal, which gains 0.55 eV with its self-interaction avoided. So it may belong or pass to the host, and that charge may not be stable. In such a compound of Tl, HSE06's gap may be too wide as well as too narrow, and the levels' depths err with it. The edges' error also passes into the formation energies of charged states, and of those with a shallow or localised carrier."]}, "run_times": {"this_property": ["Our DFT code, r²SCAN single point, 2 runs (9 atoms): 7 s (256 k-points) and 8 s (54 k-points) on 4 vCPUs (AMD EPYC).", "Our DFT code, r²SCAN single point with band energies, 3 runs (9 atoms): from 8 s (54 k-points, bands at 19 k-points) to 8 s (5×5×5 k-mesh, bands at 4 k-points) on 4 vCPUs, summing to 24 s.", "Our DFT code, HSE06 single point with band energies, 2 runs (9 atoms, 54 k-points): 23 s (bands at 2 k-points) and 30 s (bands at 1 k-point) on 16 vCPUs (Intel Xeon).", "Our DFT code, r²SCAN DFPT Γ-point phonons, permittivity and Born charges with their ground state (9 atoms, 5×5×5 k-mesh, further k-points of its own for the field's response): 20 s on 16 vCPUs (Intel Xeon).", "pydefect, finite-size charge corrections, 8 runs: 2 to 3 s each on 4 vCPUs, summing to 18 s.", "Its runs, timed or not, include those on the perfect crystal, and any on an element, but not those behind its hull of competing phases."]}}